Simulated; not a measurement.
{"material": "monolayer MoSi₂N₄ on Ti₃C₂Cl₂", "family": "contacts to monolayer semiconductors", "design": {"channel": "MoSi2N4", "contact": "Ti3C2Cl2", "face": null}, "system": "monolayer MoSi₂N₄ on Ti₃C₂Cl₂", "channel": "MoSi₂N₄", "contact": "Ti₃C₂Cl₂", "contact_structure": "chlorine-ended MXene", "contact_face": "(0001)", "method": "One unstrained sheet on a slab of the contact, relaxed in r²SCAN+rVV10 by our DFT code, with 0.1 eV of Gaussian smearing, from a structure that the learned potential PET-MAD had chosen and relaxed. The free sheet's HSE06 band edges, with spin–orbit shifts from r²SCAN in VASP, are placed by the electrostatic potential at the sheet's innermost atoms. The values are the cells' weighted mean.", "check_against_measurements": {"summary": "Against published spectra of 18 monolayers on clean conductors (such as those of Bruix et al.), hole barriers were 0.20 eV off (root mean square, and 0.64 at worst), and the change from one channel to another 0.13 eV off, while three monolayer transistors' electron barriers (Xing et al. and Liu et al.) were 0.16 to 0.63 eV under the calculated ones. The change from one contact to another is much less sure: in those spectra it was 0.23 eV off, no better than predicting no change (0.20), and in devices, mostly of thicker flakes that were calculated as one sheet, it was 0.34 eV off against 0.42, a gain that rests on one laboratory's series, with only 5 of 14 large calculated changes measured at half their size or more. One more measured contact gave no result, as its relaxation didn't settle. A later comparison, with one spectrum each of MoSSe, WSSe, PtTe₂, phosphorene, arsenene and PbI₂ (such as that of Sakano et al.), was worse: their hole barriers were 0.38 eV off (0.73 for phosphorene), and a change of channel 0.41 eV, against 0.73 for predicting none. Beyond those, only the dichalcogenides of Mo and W, PtSe₂, InSe and GaSe were compared. The other properties, the metallic compounds and most of the other contacts weren't.", "properties": {"electron barrier": {"bar": "missed, with an error of 0.23 eV in a change of contact in spectra, against 0.20 for predicting no change, though it met the bar in devices and, over all the spectra, for a change of channel", "least_change_taken_as_resolved": "0.45 eV"}, "hole barrier": {"bar": "missed, with an error of 0.23 eV in a change of contact in spectra, against 0.20 for predicting no change, though it met the bar in devices and, over all the spectra, for a change of channel", "least_change_taken_as_resolved": "0.45 eV"}}, "failed": {"a barrier's change between two contacts, against spectra": "an error in a change of 0.23 eV, against a bar of 0.40 and 0.20 for predicting no change, though it beat that against devices"}}, "limits": "This is an ideal, clean and static contact to an undoped sheet, unlike a metal that is evaporated straight onto one. The free sheet's edges are moved rigidly, which leaves out the contact's screening of the gap and the mixing of their states. Barriers read from transistors can be far lower. Only pure Fe, Co and Ni have spin, and no charge density wave is looked for, though a contact's free top layer can relax into one. The sheet can shift one thin slab's work function by up to about 0.3 eV.", "definitions": "The electron barrier is the sheet's conduction edge less the Fermi level, and the hole barrier the Fermi level less its valence edge. The spacing is between the two facing planes of atoms. The work of separation parts the two without letting either relax.", "free_sheet": {"structure": "MoSi₂N₄ type (α₁)", "lattice_A": [2.889, 2.889], "ionisation_energy_eV": 5.873, "electron_affinity_eV": 3.496}, "values": {"electron_barrier_eV": 1.24, "hole_barrier_eV": 1.137, "work_function_of_slab_underside_eV": 4.744, "vacuum_level_change_on_adding_sheet_eV": -0.014, "rigid_work_of_separation_J_per_m2": 0.292, "spacing_between_outer_planes_A": 3.261}, "cells": [{"contact_thickness": "1 layer", "contact_strains": [0.0325, 0.0325], "area_A2": 65.07, "weight": 1, "values": {"electron_barrier_eV": 1.24, "hole_barrier_eV": 1.137, "work_function_of_slab_underside_eV": 4.744, "vacuum_level_change_on_adding_sheet_eV": -0.014, "rigid_work_of_separation_J_per_m2": 0.292, "spacing_between_outer_planes_A": 3.261}, "largest_force_eV_per_A": 0.01, "structure_from_learned_potential": {"cell_A": [[8.668, 0.0, 0.0], [-4.334, 7.507, 0.0], [0.0, 0.0, 32.111]], "symbols": ["Mo", "N", "Si", "N", "N", "Si", "N", "Mo", "N", "Si", "N", "N", "Si", "N", "Mo", "N", "Si", "N", "N", "Si", "N", "Mo", "N", "Si", "N", "N", "Si", "N", "Mo", "N", "Si", "N", "N", "Si", "N", "Mo", "N", "Si", "N", "N", "Si", "N", "Mo", "N", "Si", "N", "N", "Si", "N", "Mo", "N", "Si", "N", "N", "Si", "N", "Mo", "N", "Si", "N", "N", "Si", "N", "Cl", "Cl", "Cl", "Cl", "Cl", "Cl", "Cl", "Ti", "Ti", "Ti", "Ti", "Ti", "Ti", "Ti", "C", "C", "C", "C", "C", "C", "C", "Ti", "Ti", "Ti", "Ti", "Ti", "Ti", "Ti", "C", "C", "C", "C", "C", "C", "C", "Ti", "Ti", "Ti", "Ti", "Ti", "Ti", "Ti", "Cl", "Cl", "Cl", "Cl", "Cl", "Cl", "Cl"], "positions_A": [[0.761, 3.174, 21.611], [0.76, 4.842, 22.872], [0.761, 4.842, 24.606], [2.206, 4.008, 25.111], [0.76, 4.842, 20.351], [0.76, 4.842, 18.613], [2.204, 4.009, 18.114], [-0.684, 5.676, 21.611], [-0.685, 7.345, 22.872], [-0.684, 7.344, 24.606], [0.761, 6.51, 25.111], [-0.686, 7.346, 20.354], [-0.685, 7.348, 18.618], [0.758, 6.512, 18.125], [-2.13, 8.178, 21.611], [-2.129, 9.847, 22.872], [-2.128, 9.846, 24.606], [-0.684, 9.013, 25.111], [-2.13, 9.848, 20.35], [-2.128, 9.848, 18.613], [-0.68, 9.016, 18.123], [3.65, 3.174, 21.61], [3.65, 4.842, 22.871], [3.65, 4.842, 24.606], [5.095, 4.008, 25.111], [3.65, 4.842, 20.348], [3.651, 4.841, 18.608], [5.098, 4.008, 18.114], [2.206, 5.675, 21.611], [2.205, 7.345, 22.872], [2.205, 7.344, 24.606], [3.65, 6.51, 25.111], [2.205, 7.345, 20.354], [2.205, 7.342, 18.618], [3.648, 6.509, 18.116], [0.761, 8.178, 21.612], [0.76, 9.848, 22.872], [0.761, 9.846, 24.606], [2.206, 9.013, 25.111], [0.761, 9.849, 20.352], [0.765, 9.848, 18.615], [2.208, 9.01, 18.123], [6.54, 3.175, 21.61], [6.538, 4.843, 22.871], [6.539, 4.842, 24.606], [7.984, 4.008, 25.111], [6.539, 4.844, 20.348], [6.54, 4.845, 18.608], [7.984, 4.009, 18.115], [5.095, 5.676, 21.609], [5.094, 7.345, 22.871], [5.094, 7.344, 24.606], [6.54, 6.51, 25.111], [5.093, 7.346, 20.349], [5.093, 7.346, 18.61], [6.54, 6.515, 18.116], [3.65, 8.178, 21.611], [3.65, 9.847, 22.872], [3.65, 9.846, 24.606], [5.095, 9.013, 25.111], [3.651, 9.848, 20.35], [3.652, 9.847, 18.612], [5.096, 9.014, 18.114], [0.0, -0.0, 14.875], [3.09, 1.063, 14.872], [0.618, 3.215, 14.881], [-1.859, 5.355, 14.876], [6.183, 2.148, 14.872], [3.712, 4.29, 14.876], [1.244, 6.434, 14.868], [3.098, 6.076, 13.198], [-2.476, 7.147, 13.199], [-0.618, 1.788, 13.2], [5.572, 3.932, 13.199], [4.953, 0.715, 13.198], [2.475, 2.859, 13.2], [0.001, 5.002, 13.2], [6.812, 0.357, 12.197], [1.239, 1.429, 12.197], [-1.237, 3.573, 12.197], [4.954, 5.718, 12.196], [4.333, 2.501, 12.197], [1.858, 4.645, 12.197], [-0.618, 6.79, 12.197], [-0.001, 0.001, 10.937], [3.094, 1.073, 10.937], [0.618, 3.217, 10.937], [-1.858, 5.362, 10.937], [6.191, 2.145, 10.937], [3.714, 4.29, 10.937], [1.237, 6.434, 10.937], [3.096, 6.077, 9.68], [-2.476, 7.149, 9.68], [-0.619, 1.787, 9.68], [5.572, 3.932, 9.68], [4.953, 0.715, 9.68], [2.476, 2.86, 9.68], [0.0, 5.004, 9.68], [6.81, 0.358, 8.67], [1.238, 1.43, 8.67], [-1.238, 3.575, 8.67], [4.953, 5.719, 8.67], [4.334, 2.502, 8.67], [1.857, 4.647, 8.67], [-0.619, 6.792, 8.67], [0.0, 0.0, 7.0], [3.096, 1.072, 7.0], [0.619, 3.217, 7.0], [-1.857, 5.362, 7.0], [6.191, 2.145, 7.0], [3.715, 4.29, 7.0], [1.238, 6.434, 7.0]]}, "structure_after_dft": {"cell_A": [[8.668, 0.0, 0.0], [-4.334, 7.507, 0.0], [0.0, 0.0, 32.111]], "symbols": ["Mo", "N", "Si", "N", "N", "Si", "N", "Mo", "N", "Si", "N", "N", "Si", "N", "Mo", "N", "Si", "N", "N", "Si", "N", "Mo", "N", "Si", "N", "N", "Si", "N", "Mo", "N", "Si", "N", "N", "Si", "N", "Mo", "N", "Si", "N", "N", "Si", "N", "Mo", "N", "Si", "N", "N", "Si", "N", "Mo", "N", "Si", "N", "N", "Si", "N", "Mo", "N", "Si", "N", "N", "Si", "N", "Cl", "Cl", "Cl", "Cl", "Cl", "Cl", "Cl", "Ti", "Ti", "Ti", "Ti", "Ti", "Ti", "Ti", "C", "C", "C", "C", "C", "C", "C", "Ti", "Ti", "Ti", "Ti", "Ti", "Ti", "Ti", "C", "C", "C", "C", "C", "C", "C", "Ti", "Ti", "Ti", "Ti", "Ti", "Ti", "Ti", "Cl", "Cl", "Cl", "Cl", "Cl", "Cl", "Cl"], "positions_A": [[0.756, 3.17, 21.597], [0.756, 4.838, 22.842], [0.755, 4.838, 24.577], [2.2, 4.004, 25.073], [0.755, 4.837, 20.353], [0.755, 4.837, 18.619], [2.199, 4.004, 18.12], [-0.689, 5.672, 21.597], [-0.689, 7.34, 22.842], [-0.689, 7.34, 24.577], [0.755, 6.506, 25.073], [-0.69, 7.34, 20.355], [-0.69, 7.341, 18.621], [0.753, 6.506, 18.13], [-2.134, 8.174, 21.597], [-2.134, 9.842, 22.842], [-2.134, 9.842, 24.577], [-0.689, 9.008, 25.073], [-2.134, 9.842, 20.352], [-2.134, 9.843, 18.618], [-0.687, 9.01, 18.128], [3.645, 3.17, 21.597], [3.645, 4.838, 22.841], [3.645, 4.838, 24.576], [5.089, 4.004, 25.073], [3.645, 4.837, 20.351], [3.645, 4.836, 18.616], [5.091, 4.003, 18.12], [2.2, 5.671, 21.597], [2.2, 7.34, 22.842], [2.2, 7.34, 24.577], [3.645, 6.506, 25.073], [2.2, 7.339, 20.354], [2.2, 7.338, 18.621], [3.643, 6.504, 18.122], [0.756, 8.174, 21.598], [0.756, 9.842, 22.842], [0.755, 9.842, 24.577], [2.2, 9.008, 25.073], [0.756, 9.843, 20.354], [0.758, 9.842, 18.62], [2.202, 9.006, 18.128], [6.535, 3.17, 21.597], [6.534, 4.838, 22.841], [6.534, 4.838, 24.576], [7.978, 4.004, 25.073], [6.534, 4.838, 20.351], [6.534, 4.839, 18.616], [7.978, 4.004, 18.12], [5.089, 5.672, 21.596], [5.089, 7.34, 22.842], [5.089, 7.34, 24.576], [6.534, 6.506, 25.073], [5.089, 7.34, 20.351], [5.088, 7.34, 18.617], [6.534, 6.508, 18.122], [3.645, 8.174, 21.597], [3.645, 9.842, 22.842], [3.645, 9.842, 24.577], [5.089, 9.008, 25.073], [3.646, 9.842, 20.352], [3.646, 9.842, 18.618], [5.09, 9.008, 18.12], [0.0, 0.002, 14.864], [3.092, 1.067, 14.86], [0.62, 3.217, 14.866], [-1.857, 5.359, 14.864], [6.187, 2.15, 14.86], [3.715, 4.29, 14.865], [1.244, 6.435, 14.857], [3.096, 6.077, 13.194], [-2.477, 7.149, 13.195], [-0.619, 1.788, 13.196], [5.572, 3.932, 13.194], [4.953, 0.715, 13.193], [2.476, 2.86, 13.196], [0.0, 5.004, 13.195], [6.811, 0.358, 12.2], [1.238, 1.43, 12.2], [-1.238, 3.574, 12.2], [4.953, 5.719, 12.2], [4.333, 2.502, 12.2], [1.858, 4.647, 12.2], [-0.619, 6.791, 12.2], [-0.0, 0.0, 10.947], [3.095, 1.072, 10.947], [0.619, 3.217, 10.947], [-1.857, 5.362, 10.947], [6.192, 2.145, 10.947], [3.715, 4.289, 10.947], [1.238, 6.434, 10.947], [3.096, 6.077, 9.694], [-2.476, 7.149, 9.694], [-0.619, 1.787, 9.694], [5.572, 3.932, 9.694], [4.953, 0.715, 9.694], [2.476, 2.86, 9.694], [0.0, 5.004, 9.694], [6.81, 0.358, 8.7], [1.238, 1.43, 8.7], [-1.238, 3.575, 8.7], [4.953, 5.719, 8.7], [4.334, 2.502, 8.7], [1.857, 4.647, 8.7], [-0.619, 6.792, 8.7], [0.0, 0.0, 7.031], [3.096, 1.072, 7.031], [0.619, 3.217, 7.031], [-1.857, 5.362, 7.031], [6.191, 2.145, 7.031], [3.715, 4.29, 7.031], [1.238, 6.434, 7.031]]}}], "run_times": ["starting structure from the learned potential PET-MAD (112 atoms): 35 s on 16 vCPUs (AMD EPYC).", "r²SCAN+rVV10 relaxation in our DFT code (112 atoms): 297 s on 60 vCPUs (AMD EPYC).", "r²SCAN+rVV10 single point in our DFT code (112 atoms): 184 s on 60 vCPUs (AMD EPYC).", "r²SCAN+rVV10 single points on the whole and its two parts in our DFT code (112 atoms): 164 s on 60 vCPUs (AMD EPYC)."]}